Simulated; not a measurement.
{"formula": "C6H15N3O7", "space_group": "C2/c", "property": "orbital make-up of the electronic states", "method": {"name": "r²SCAN+rVV10, with Löwdin's projections of the states", "program": "our DFT code", "known_error": "In our tests on 61 crystals, our DFT code and VASP agreed within 0.05 eV on a centre and 1 point on a share nine times in ten, but another choice of orbitals often changes a share by 10 to 60% of itself, and typically moves a centre by 0.1 eV, or by 0.3 for an early metal's d and 0.7 for a metal's p."}, "notes": ["Our DFT code projects the states on free atoms' orbitals, made orthogonal by Löwdin's method, and our own script averages over energy, so counts and shares are approximate.", "A shell's centre is the mean energy of the middle 80% of its filled states, over all its element's atoms, and its marks are the means around their 10% and 90% points. Its count includes its share of the bonds, so a formally empty shell has one too.", "What a shell has below the lowest energy that is counted, as in the 2s bands of N, O and F, is left out, so its count can be short.", "Energies are from the valence-band top, and states are counted down to −12 eV. A shell may have gaps between its marks, so its centre is a mean and needn't be a level. Weight in a distant band can pull a mark far out, and the centre too.", "The shares of the highest filled and the lowest empty state are means over any states that are degenerate with them. Those within 0.3 eV can differ, since a flatter band nearby can outweigh that state.", "The rest of the states lies in shells that aren't named, such as most elements' outer s, or in no orbital, as between the atoms.", "The remaining notes are on the crystal's structure and ground state.", "In a crystal of molecules, the gap in r²SCAN+rVV10 was typically 35 to 45% narrower than by G₀W₀ in our tests."], "structure": {"cell": {"a": 19.227, "b": 5.179, "c": 10.797, "beta": 112.81}, "sites": [["C", "8f", 0.0916, 0.195, 0.5533], ["C", "8f", 0.1319, 0.048, 0.6822], ["C", "8f", 0.1821, 0.2188, 0.7947], ["H", "4c", 0.25, 0.25, 0], ["H", "8f", 0.0531, 0.0716, 0.4753], ["H", "8f", 0.0601, 0.358, 0.5691], ["H", "8f", 0.0902, 0.0426, 0.2142], ["H", "8f", 0.1177, 0.4367, 0.4256], ["H", "8f", 0.1663, 0.1091, 0.1686], ["H", "8f", 0.1695, 0.1615, 0.4606], ["H", "8f", 0.1887, 0.3984, 0.574], ["O", "4e", 0, 0.3338, 0.25], ["O", "8f", 0.0491, 0.303, 0.8442], ["O", "8f", 0.1931, 0.4477, 0.7772], ["O", "8f", 0.2132, 0.104, 0.9112], ["N", "4e", 0, 0.5749, 0.25], ["N", "8f", 0.1459, 0.3038, 0.4995]], "relaxed_in": "r²SCAN+rVV10", "starting_structure": "a measured one from the Crystallography Open Database"}, "values": {"filled_shells": {"C 2p": {"electrons_per_atom": 2.6, "centre_eV": -4.97, "lower_mark_eV": -8.7, "upper_mark_eV": -2.5}, "H 1s": {"electrons_per_atom": 0.6, "centre_eV": -5.87, "lower_mark_eV": -10.0, "upper_mark_eV": -2.9}, "O 2p": {"electrons_per_atom": 4.6, "centre_eV": -3.07, "lower_mark_eV": -7.8, "upper_mark_eV": -0.4}, "N 2p": {"electrons_per_atom": 3.3, "centre_eV": -7.3, "lower_mark_eV": -9.1, "upper_mark_eV": -4.1}}, "shares_within_0.3_eV_of_the_valence_band_top_percent": {"O 2p": 95, "C 2p": 3, "N 2p": 1, "the rest": 1}, "shares_within_0.3_eV_of_the_conduction_band_bottom_percent": {"O 2p": 55, "N 2p": 37, "C 2p": 2, "H 1s": 2, "the rest": 4}, "shares_of_the_highest_filled_state_percent": {"O 2p": 98, "N 2p": 1, "the rest": 1}, "shares_of_the_lowest_empty_state_percent": {"O 2p": 54, "N 2p": 37, "H 1s": 3, "C 2p": 2, "the rest": 5}}, "ground_state": {"method": "r²SCAN+rVV10", "program": "our DFT code", "energy_above_hull_meV_per_atom": 236, "magnetic_order": "none"}, "notes_on_the_results": {"notes": ["The remaining notes are on the crystal's structure and ground state.", "Its volume ends 6% smaller than in the measured structure from which it began. The calculation leaves out thermal and zero-point expansion."]}, "run_times": {"this_property": ["Our DFT code, r²SCAN+rVV10 single point with density of states (62 atoms, 75 k-points, 726-point k-mesh for the density of states): 3.8 min on 16 vCPUs (Intel Xeon)."]}}